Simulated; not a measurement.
{"formula": "ScZr2Co9", "space_group": "R-3m", "property": "magnetocrystalline anisotropy and orbital moments", "method": {"name": "r²SCAN with spin–orbit coupling, in the projected form, by second variation, summed by tetrahedra, without the spins' canting", "program": "dft", "known_error": "On 20 ferromagnetic metals in our tests, given their measured structures and orders, it had the measured easy direction for 16 and the anisotropy constant within a factor of two for 10, but another order can reverse its sign. r²SCAN has no unique form for spins that can tilt. On 60 random magnets with small cells, in the DFT code but with smearing, older PAW data and coarser k-meshes, the spin–orbit part in its multicollinear form, which we trust less, differed from the projected form's by a median of 21%, and had the other sign for 6."}, "notes": ["The anisotropy field is 2K/M, the magnetic hardness is √(K/μ₀M²), and the bound on the energy product is for a coercivity as large as that field.", "The anisotropy is for 0 K, and includes the dipolar energy. We haven't tested the orbital moments against measurements.", "An element's sites are numbered as they come in the structure.", "The remaining notes are on the crystal's structure and ground state.", "r²SCAN puts the magnetic metals Cr, Fe and Co too low in energy beside many of their compounds, so one that has been made can seem unstable, most of all where that element is among its competing phases.", "r²SCAN can give a metal moments that are too large, or that the real one lacks, and can choose the wrong order."], "values": {"anisotropy_constant_MJ_per_m3": 1.44, "anisotropy_energy_meV_per_magnetic_atom": 0.16, "easy_axis": "c", "direction_is_clear_of_the_k_point_error": true, "anisotropy_field_T": 4.4, "magnetic_hardness_parameter": 1.62, "bound_on_the_energy_product_kJ_per_m3": 137, "spin_magnetisation_T": 0.83, "orbital_moments_μB": {"spins along c": {"Sc": -0.032, "Zr": -0.027, "Co1": 0.094, "Co2": 0.126, "Co3": 0.078}, "spins along a": {"Sc": -0.018, "Zr": -0.023, "Co1": 0.08, "Co2": 0.078, "Co3": 0.08}}}, "structure": {"cell": {"a": 4.839, "c": 23.715}, "sites": [["Sc", "3a", 0, 0, 0], ["Zr", "6c", 0, 0, 0.1399], ["Co", "3b", 0, 0, 0.5], ["Co", "6c", 0, 0, 0.3314], ["Co", "18h", 0.1679, 0.8321, 0.2502]], "relaxed_in": "r²SCAN", "starting_structure": "a calculated one from the Alexandria database"}, "ground_state": {"method": "r²SCAN", "program": "dft", "energy_above_hull_meV_per_atom": 54, "magnetic_order": "ferromagnetic"}, "notes_on_the_results": {"notes": ["Spin–orbit coupling is added to the collinear state by second variation. In r²SCAN the spin moments within atomic spheres are Sc −0.35, Zr −0.42, Co1 1.53, Co2 1.82, Co3 1.57 μB. The magnetic atoms are taken to be those of Co1, Co2 and Co3.", "The easy axis is c. Spins at right angles to it, along a, cost 0.161 meV per magnetic atom more, so K = 1.44 MJ/m³, to within about 0.08 from the k-points and how they are summed.", "In meV per magnetic atom, the energy along a less that along c is made of +0.170 from spin–orbit coupling in second variation with smearing, −0.017 from removing the smearing and +0.008 from the dipolar fields between the atoms (without a sample's shape). Half the change in each element's spin–orbit energy is Sc +0.003, Zr −0.003, Co +0.166. That splits what two elements cause together equally between them, and would add up to the first part if second order were exact.", "Orbital moments are means over a site's atoms, projected on orthogonalised (Löwdin) atomic orbitals, in second variation, and positive where parallel to the atom's spin.", "The dipolar part is summed over the spin density of the run without spin–orbit coupling. It leaves out each atom's field on itself, taking an atom to be all the points that lie nearest to it.", "In its projected form, r²SCAN sees the spin density only along the direction that is being tested, so a tilt of the spins away from that direction has no exchange field. Symmetry lets the spins cant when they lie along some of these directions. The projected form leaves out the energy of that canting, which can exceed the whole anisotropy, and reverse its sign.", "By the DFT code's own check, the state without spin–orbit coupling may be unstable. No lower one was sought, and it could have another anisotropy.", "The finest k-mesh has 2,048 points. The directions' energies are summed on it by tetrahedra, which have no smearing but converge more slowly with the k-mesh. The density, the spin and orbital moments and the elements' shares have a Gaussian smearing of 0.1 eV. The PAW data and the cutoff, of 561 eV, are the defaults of the DFT code."]}, "run_times": {"this_property": ["r²SCAN single point (12 atoms, 256 k-points, spin-polarised): 30 s on 4 vCPUs (Intel Xeon).", "NumPy and SciPy, dipolar sum over the spin density: 6 s on 4 vCPUs (Intel Xeon).", "r²SCAN single point with force-theorem magnetic anisotropy, continued from the converged state (12 atoms, 256 k-points, 2,048-point k-mesh for the non-self-consistent bands, spin-polarised): 4.2 min on 4 vCPUs (Intel Xeon).", "Together these used 19 vCPU-minutes."]}}